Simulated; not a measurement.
{"property": "formation energy and charge levels of a defect in a 2D semiconductor or insulator", "host": "monolayer SnS₂ (1T)", "formula": "SnS2", "defect": "an adatom of Y", "symbol": "Y_ad", "series": ["Adatoms on monolayer SnS₂, with what is put in changing", "Monolayers with Y as an adatom, with the host changing"], "method": "Plane-wave PAW DFT in our DFT code, on a free-standing monolayer that repeats only in its plane, with no symmetry and no vibrations. r²SCAN+rVV10 made 86 rough relaxations in a cell of 36 sites at one k-point, from different sites, remade bonds, random moves and net spins, and from the lowest neutral shapes among 120 relaxations in the learned potential PET-MAD and in another. r²SCAN+rVV10 relaxed the lowest few at each charge in the main cell of 108 sites at Γ, and HSE06, which has no dispersion here, relaxed the lowest few of those, and each charge's shape at the next. r²SCAN+rVV10 also tried HSE06's lowest. rev-vdW-DF2 relaxed only r²SCAN+rVV10's lowest, or failing that HSE06's. Each of these three functionals has its own lattice, which is held. Forces were brought under 0.025 eV/Å. The charges from −2 to +2 were tried. The screened hybrid is a single point on HSE06's structure. It is r²SCAN with a share of exact exchange that follows the sheet's calculated screening, from 13% at short range to 100% at long range. Spin–orbit coupling is only in the values that name it, which are single points with any moment along the normal. Each listed charge's lowest state in the main cell was tested by our DFT code's search for lower electronic states. A charged cell is corrected to a lone defect by our own form of the dielectric-slab correction (after Komsa and others, Phys. Rev. X 4, 031044), with r²SCAN+rVV10's static polarisabilities and the far atoms' potentials.", "lab_check_and_known_error": "This kind missed its lab check for levels, sites and ionisation energies, and passed it for the type of doping. The levels were measured by tunnelling in Mo and W dichalcogenides on substrates, while these sheets are free, and are themselves uncertain by 0.1 to 0.35 eV. With spin–orbit shifts added, HSE06's one-electron levels missed 21 measured depths by 0.30 eV on average (14% of the gap, against a mark of 10%), mostly by being shallower, and ordered 87% of clearly different pairs rightly. Its charge transition levels missed 12 by 0.29 eV (15%), the screened hybrid's by 0.27 (14%), and both ordered only 55% rightly. HSE06 had the measured type of doping in 24 of 26 cases, and the site, shape or spin in 10 of 14, some of them measured on thicker crystals, and two hosts' ionisation energies missed by 3% on average. Before doubtful measurements were set aside those were 25 of 29, 10 of 15 and, for three hosts, 6%. No formation energy was checked against a measurement. In r²SCAN+rVV10, and mostly in Mo and W dichalcogenides, a cell about twice as large moved formation energies and levels by 0.02 eV on average (under 1% of the mean energy or gap), though a shallow carrier's can move by 0.2. In that functional VASP repeated 49 formation energies to 0.02 eV on average (0.7% of their mean size), and 99 levels to under 0.01 eV (0.3% of the gap). In 59 cases from across this kind, a search with three times the starts found an HSE06 state that was over 0.1 eV lower (4% of a typical gap) at 10 of 195 charges, by up to 0.85 eV, though at none in a Mo or W dichalcogenide.", "definitions": "A defect counts as named while its guests stay near their sites and no other atom leaves its own by most of a bond. Other defects of the same atoms, such as swaps, weren't searched in full. Charge transition levels are thermodynamic, between the lowest shapes and spins found at each charge, and include the weakly screened energy of charging a sheet in vacuum. Of the band gaps, only the screened hybrid's and G₀W₀'s have that energy too, so a level just beyond another method's edge (a negative depth) can be inside a free sheet's gap. The screened hybrid's depths can be a few tenths of an eV too large, as its gap is mostly wider than G₀W₀'s and lacks spin–orbit coupling. A substrate or a dielectric would narrow the gap, and make donors and acceptors shallower. A carrier spreads over the cell if its mean weight on the outer half of the atoms is over 60% of that on all. A charge that is only such a carrier isn't counted, and a method that doesn't hold a charge has no value for its levels. A defect that is positive at mid-gap acts as a donor, and one that is negative as an acceptor, while a neutral one may still be a deep trap. There two charges are given where a level lies within 0.1 eV, and a neutral defect's spread carrier counts as given up. The screening length is 2π times the in-plane polarisability. One-electron levels are Kohn–Sham eigenvalues above that method's valence band, aligned by the far atoms with no charge correction. They're among the ten bands on either side of the last filled one, less those that spread over the cell. Without spin or spin–orbit coupling each holds two electrons. HSE06's solid reservoirs have r²SCAN+rVV10's cells, which are scaled to its own minimum unless they hold layers, chains or molecules. In a limit that is rich in one of the host's elements, the monolayer sets the other's, and no further compound is considered. A method in which the monolayer is unstable against its elements has no such limits. Heights count from the bent sheet, and nearest atoms are in Å from the defect's middle, with z along the normal. Moments are Hirshfeld's. A small v is a vacancy.", "notes": ["Y_ad(-1) is counted, in r²SCAN+rVV10 and the runs that start from it, with another shape. There: One S lies 0.82 Å outwards and 0.73 Å sideways from a site of S, with 1 Sn at 2.48 Å and 1 Y at 2.52 Å. From it, that site's other neighbours are 2 Sn at 3.51 Å. One Y lies 0.73 Å beyond the sheet's outer plane of atoms, in a hollow, with 3 S at 2.52 and 2.64 (×2) Å and 3 Sn at 3.00 (×2) and 3.47 Å. Of the host's atoms, these have drawn apart: S–Sn from 2.57 to 3.17 Å (×2). The sheet bends by 0.2 Å across the cell.", "At the charge -2, r²SCAN+rVV10 didn't hold a further electron at the defect.", "The charge +3 wasn't tried, and may be stable too.", "In HSE06 the charge +2 is stable over less than 0.15 eV, which is within the method's error."], "host_values": {"lattice_constants_Å": {"HSE06": [3.66], "r²SCAN+rVV10": [3.655], "rev-vdW-DF2": [3.683]}, "bonds_in_HSE06_Å": {"Sn–S": [2.56]}, "band_gap_eV": {"HSE06": 2.52, "screened hybrid": 3.58, "r²SCAN+rVV10": 1.95, "rev-vdW-DF2": 1.48, "r²SCAN+rVV10 with spin–orbit coupling": 1.96, "G₀W₀ from r²SCAN, on HSE06's structure": 3.38}, "valence_band_from_the_vacuum_eV": {"HSE06": -7.44, "screened hybrid": -8.03, "r²SCAN+rVV10": -7.11, "rev-vdW-DF2": -6.95, "r²SCAN+rVV10 with spin–orbit coupling": -7.11}, "static_screening_length_in_r²SCAN+rVV10_Å": 46.2, "carriers_trapped_by_the_perfect_sheet": {"about": "In the same cells and methods, the sheet with no defect was searched for a pair of holes or of electrons that traps itself, from joined atoms and broken bonds, and in HSE06 for a single carrier, from a few distortions. A positive depth means that they are lower trapped than in the band, and a negative one that the state is metastable. No barrier to trapping was calculated, and none of this was checked against a measurement.", "states": [{"carriers": "two holes", "structure_in_HSE06": "Of the host's atoms, these have drawn together: S–S from 3.66 to 2.11 Å. Of the host's atoms, these have drawn apart: S–Sn from 2.56 to 3.73 Å and S–Sn from 2.56 to 3.74 Å. The sheet bends by 0.2 Å across the cell.", "transition": "(+2/0)", "above_the_valence_band_eV": {"HSE06": 0.08, "screened hybrid": 0.51, "r²SCAN+rVV10": -0.37}}]}, "formation_energy_eV_per_formula_unit": {"HSE06": -1.36, "r²SCAN+rVV10": -1.38, "rev-vdW-DF2": -1.11}}, "formation_energy_when_neutral_eV": {"caution": "Some of these results are doubtful; see the notes after them.", "from hcp Y": {"HSE06": -1.63, "r²SCAN+rVV10": -1.75, "rev-vdW-DF2": -2.05}, "notes_on_the_results": {"caution": ["A carrier spreads over the cell, so this value depends on the cell's size. In r²SCAN+rVV10 it moves by +0.21 eV from Γ to the zone's boundary."]}}, "energy_released_as_the_free_neutral_atom_joins_the_sheet_eV": {"HSE06": 5.57, "r²SCAN+rVV10": 6.05, "rev-vdW-DF2": 6.27}, "charge_with_the_Fermi_level_at_mid_gap": {"HSE06": "+1", "screened hybrid": "+1", "r²SCAN+rVV10": "+1", "rev-vdW-DF2": "+1"}, "charges_stable_within_the_gap": {"HSE06": [2, 1, 0], "screened hybrid": [2, 1, 0, -1]}, "charge_transition_levels": [{"transition": "(+2/+1)", "from_the_vacuum_eV": {"HSE06": -7.22, "screened hybrid": -7.27, "r²SCAN+rVV10": -7.2, "rev-vdW-DF2": -7.29, "r²SCAN+rVV10 with spin–orbit coupling": -7.2}, "above_the_valence_band_eV": {"HSE06": 0.22, "screened hybrid": 0.76, "r²SCAN+rVV10": -0.09, "rev-vdW-DF2": -0.35, "r²SCAN+rVV10 with spin–orbit coupling": -0.09}, "below_the_conduction_band_eV": {"HSE06": 2.31, "screened hybrid": 2.83, "r²SCAN+rVV10": 2.04, "rev-vdW-DF2": 1.83, "r²SCAN+rVV10 with spin–orbit coupling": 2.05}, "notes_on_the_results": {"caution": ["In HSE06 the perfect sheet's own level for trapped holes is deeper than this one or within 0.2 eV of it, so in this step the defect holds them little better, if at all."]}}, {"transition": "(+1/0)", "caution": "Some of these results are doubtful; see the notes after them.", "from_the_vacuum_eV": {"HSE06": -5.34, "screened hybrid": -5.33, "r²SCAN+rVV10": -5.54, "rev-vdW-DF2": -5.83, "r²SCAN+rVV10 with spin–orbit coupling": -5.54}, "above_the_valence_band_eV": {"HSE06": 2.1, "screened hybrid": 2.7, "r²SCAN+rVV10": 1.57, "rev-vdW-DF2": 1.12, "r²SCAN+rVV10 with spin–orbit coupling": 1.57}, "below_the_conduction_band_eV": {"HSE06": 0.42, "screened hybrid": 0.89, "r²SCAN+rVV10": 0.38, "rev-vdW-DF2": 0.37, "r²SCAN+rVV10 with spin–orbit coupling": 0.38}, "notes_on_the_results": {"caution": ["A carrier spreads over the cell, so this is a shallow, band-like level whose depth is mostly set by the cell's size, above all in the screened hybrid. In r²SCAN+rVV10 it moves by +0.18 eV from Γ to the zone's boundary."]}}, {"transition": "(0/-1)", "caution": "Some of these results are doubtful; see the notes after them.", "from_the_vacuum_eV": {"HSE06": -4.82, "screened hybrid": -4.87, "r²SCAN+rVV10": -4.45, "rev-vdW-DF2": -4.6, "r²SCAN+rVV10 with spin–orbit coupling": -4.45}, "above_the_valence_band_eV": {"HSE06": 2.63, "screened hybrid": 3.16, "r²SCAN+rVV10": 2.67, "rev-vdW-DF2": 2.34, "r²SCAN+rVV10 with spin–orbit coupling": 2.66}, "below_the_conduction_band_eV": {"HSE06": -0.1, "screened hybrid": 0.43, "r²SCAN+rVV10": -0.71, "rev-vdW-DF2": -0.86, "r²SCAN+rVV10 with spin–orbit coupling": -0.7}, "notes_on_the_results": {"caution": ["A carrier spreads over the cell at one of the two charges, so this value depends on the cell's size. In r²SCAN+rVV10 it moves by -0.15 eV from Γ to the zone's boundary. At the charge -1, r²SCAN+rVV10 has another shape or spin than HSE06, and rev-vdW-DF2 starts from that. At the charge -1 the carrier is lower when spread over the cell in r²SCAN+rVV10, where a higher state that holds it is counted."]}}], "agreement_of_the_methods": "HSE06, r²SCAN+rVV10 and rev-vdW-DF2 agree on the sign of the formation energy from the elements, and span 0.42 eV, or 20% of the largest. HSE06, screened hybrid, r²SCAN+rVV10 and rev-vdW-DF2 agree on its charge at mid-gap. From the vacuum, the 4 functionals' (+2/+1) levels span 0.09 eV, or 4% of HSE06's gap. From the vacuum, the 4 functionals' (+1/0) levels span 0.50 eV, or 20% of HSE06's gap. From the vacuum, the 4 functionals' (0/-1) levels span 0.42 eV, or 17% of HSE06's gap.", "states": [{"charge": 2, "method": "HSE06", "net_spin_μB": 1, "structure": "One Y lies 1.24 Å beyond the sheet's outer plane of atoms, in line with a site of Sn along the normal, with 3 S at 2.54 Å and 1 Sn at 3.10 Å. Of the host's atoms, these have drawn apart: S–Sn from 2.56 to 3.07 Å (×3).", "largest_moments_μB": ["Sn 0.24", "S 0.12", "S 0.12", "S 0.12", "Y 0.08", "S 0.06", "S 0.06"], "Bader_charges_e": ["Y +1.95"], "one_electron_levels_in_the_gap_eV": {"HSE06": ["0.90: up, filled, 64% on S, 27% on Sn, 8% on Y", "1.78: down, empty, 61% on S, 31% on Sn, 8% on Y"], "r²SCAN+rVV10 with spin–orbit coupling": ["0.76: filled", "1.25: empty"]}, "charge_correction_eV": 2.83, "nearest_atoms": ["Y 0.00 0.00 2.70", "S 1.99 -1.15 1.63", "S 0.00 2.30 1.63", "S -2.00 -1.15 1.63", "Sn 0.00 0.00 -0.40"]}, {"charge": 1, "method": "HSE06", "net_spin_μB": 0, "structure": "One Y lies 0.98 Å beyond the sheet's outer plane of atoms, in line with a site of Sn along the normal, with 3 S at 2.58 Å and 1 Sn at 2.90 Å. Of the host's atoms, these have drawn apart: S–Sn from 2.56 to 3.28 Å (×2) and S–Sn from 2.56 to 3.29 Å.", "Bader_charges_e": ["Y +1.88"], "one_electron_levels_in_the_gap_eV": {"HSE06": ["0.71: filled, 59% on S, 28% on Sn, 13% on Y"], "r²SCAN+rVV10 with spin–orbit coupling": ["0.63 (×2): filled"]}, "charge_correction_eV": 0.77, "nearest_atoms": ["Y 0.00 0.00 2.47", "S 2.14 -1.24 1.73", "S 0.00 2.47 1.73", "S -2.14 -1.24 1.72", "Sn 0.00 0.00 -0.43"]}, {"charge": 0, "method": "HSE06", "net_spin_μB": 1, "structure": "One Y lies 0.96 Å beyond the sheet's outer plane of atoms, in line with a site of Sn along the normal, with 3 S at 2.57 Å and 1 Sn at 2.90 Å. Of the host's atoms, these have drawn apart: S–Sn from 2.56 to 3.30 Å (×3).", "Bader_charges_e": ["Y +1.86"], "electrons_spread_over_the_cell": 1, "one_electron_levels_in_the_gap_eV": {"HSE06": ["0.70: up, filled, 58% on S, 28% on Sn, 14% on Y", "0.71: down, filled, 59% on S, 28% on Sn, 14% on Y"], "r²SCAN+rVV10 with spin–orbit coupling": ["0.61 (×2): filled"]}, "nearest_atoms": ["Y 0.00 0.00 2.44", "S 2.15 -1.22 1.73", "S 0.02 2.47 1.73", "S -2.15 -1.24 1.72", "Sn 0.00 0.00 -0.46"], "next_states_found": [{"higher_by_eV": {"HSE06": 0.75}, "net_spin_μB": 1, "structure": "One Y lies 0.68 Å beyond the sheet's outer plane of atoms, in line with a site of S on the sheet's far side along the normal, with 4 S at 2.52, 2.59, 2.61 and 3.54 Å and 3 Sn at 2.95, 3.15 and 3.35 Å. Of the host's atoms, these have drawn apart: S–Sn from 2.56 to 3.12 Å, S–Sn from 2.56 to 3.14 Å, S–Sn from 2.56 to 3.25 Å and S–Sn from 2.56 to 3.34 Å. The sheet bends by 0.2 Å across the cell."}]}, {"charge": -1, "method": "HSE06", "net_spin_μB": 0, "structure": "One Y lies 0.91 Å beyond the sheet's outer plane of atoms, in line with a site of Sn along the normal, with 3 S at 2.50, 2.59 and 2.61 Å and 1 Sn at 2.93 Å. Of the host's atoms, these have drawn apart: S–Sn from 2.56 to 3.03 Å, S–Sn from 2.56 to 3.06 Å, S–Sn from 2.56 to 3.31 Å, S–Sn from 2.56 to 3.45 Å and S–Sn from 2.56 to 3.61 Å. The sheet bends by 0.2 Å across the cell.", "Bader_charges_e": ["Y +1.86"], "one_electron_levels_in_the_gap_eV": {"HSE06": ["0.18: filled, 93% on S, 7% on Sn", "0.74: filled, 58% on S, 28% on Sn, 14% on Y", "1.67: filled, 67% on S, 31% on Sn"], "r²SCAN+rVV10 with spin–orbit coupling": ["0.09 (×2): filled", "0.38 (×2): filled", "1.03 (×2): filled", "1.11 (×2): filled"]}, "charge_correction_eV": 0.45, "nearest_atoms": ["Y 0.00 0.00 2.42", "S 2.33 -0.88 2.18", "S 0.02 2.49 1.74", "S -2.17 -1.25 1.69", "Sn 0.03 -0.12 -0.50"], "next_states_found": [{"higher_by_eV": {"HSE06": 0.19}, "net_spin_μB": 0, "structure": "One S lies 0.84 Å outwards and 0.73 Å sideways from a site of S, with 1 Sn at 2.47 Å and 1 Y at 2.52 Å. From it, that site's other neighbours are 2 Sn at 3.52 Å. One Y lies 0.70 Å beyond the sheet's outer plane of atoms, in a hollow, with 3 S at 2.52 and 2.65 (×2) Å and 3 Sn at 2.99 (×2) and 3.46 Å. Of the host's atoms, these have drawn apart: S–Sn from 2.56 to 3.19 Å (×2). The sheet bends by 0.2 Å across the cell."}]}], "lowest_neutral_shapes_of_the_search": [{"method": "r²SCAN+rVV10, roughly, in the small cell", "above_the_lowest_eV": 0.0, "net_spin_μB": 1, "structure": "One Y lies 0.96 Å beyond the sheet's outer plane of atoms, in line with a site of Sn along the normal, with 3 S at 2.54, 2.56 and 2.61 Å and 1 Sn at 2.91 Å. Of the host's atoms, these have drawn apart: S–Sn from 2.57 to 3.26 Å and S–Sn from 2.57 to 3.35 Å (×2)."}, {"method": "r²SCAN+rVV10, roughly, in the small cell", "above_the_lowest_eV": 0.75, "net_spin_μB": 1, "structure": "One Y lies 0.84 Å beyond the sheet's outer plane of atoms, in a hollow, with 3 S at 2.49, 2.58 and 2.63 Å and 3 Sn at 2.98, 3.25 and 3.47 Å. Of the host's atoms, these have drawn apart: S–Sn from 2.57 to 3.18 Å, S–Sn from 2.57 to 3.35 Å and S–Sn from 2.57 to 3.42 Å."}, {"method": "r²SCAN+rVV10, roughly, in the small cell", "above_the_lowest_eV": 1.61, "net_spin_μB": 3, "structure": "One Y lies 1.51 Å beyond the sheet's outer plane of atoms, in line with a site of S on the sheet's far side along the normal, with 3 S at 2.51 Å and 3 Sn at 3.71, 3.73 and 3.77 Å."}], "run_times": ["r²SCAN+rVV10 single point in our DFT code (36 atoms): 12 s on 4 vCPUs (AMD EPYC).", "r²SCAN+rVV10 rough relaxations of the search, up to eight in turn, in our DFT code, 15 runs (37 atoms): 101 to 4,317 s each on 4 vCPUs (AMD EPYC, Intel Xeon).", "relaxations with a learned potential, and not DFT (37 atoms): 11 s on one shared H100.", "relaxations with the learned potential PET-MAD, and not DFT (37 atoms): 92 s on 16 vCPUs (Intel Xeon).", "r²SCAN+rVV10 single point in our DFT code, 6 runs (108 to 109 atoms): 27 to 160 s each on 16 vCPUs (AMD EPYC, Intel Xeon).", "r²SCAN+rVV10 relaxation in our DFT code, 11 runs (109 atoms): 74 to 529 s each on 16 vCPUs (AMD EPYC, AMD EPYC 9755, Intel Xeon).", "HSE06 single point in our DFT code (108 atoms): 14 s on one H100.", "HSE06 relaxation in our DFT code, 11 runs (109 atoms): 12 to 26 s each on one H100.", "HSE06 search for a lower electronic state in our DFT code, 4 runs (109 atoms): 26 to 34 s each on one H100.", "r²SCAN+rVV10 search for a lower electronic state in our DFT code, 4 runs (109 atoms): 239 to 379 s each on 16 vCPUs (AMD EPYC 9755, Intel Xeon).", "screened hybrid single point in our DFT code (108 atoms): 26 s on one H200.", "screened hybrid single point with a search for a lower electronic state in our DFT code, 3 runs (109 atoms): 33 to 77 s each on one H100.", "rev-vdW-DF2 single point in our DFT code (108 atoms): 23 s on 16 vCPUs (AMD EPYC).", "rev-vdW-DF2 relaxation with a search for a lower electronic state in our DFT code, 4 runs (109 atoms): 88 to 242 s each on 16 vCPUs (Intel Xeon).", "r²SCAN+rVV10 spin–orbit single point in our DFT code (108 atoms): 13 s on one H200.", "r²SCAN+rVV10 spin–orbit single point with a search for a lower electronic state in our DFT code, 4 runs (109 atoms): 15 to 34 s each on one H100.", "screened hybrid single point with a search for a lower electronic state in our DFT code (109 atoms): 2,533 s on 32 vCPUs (Intel Xeon)."]}